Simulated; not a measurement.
{"formula": "Ba3InGa2O8", "space_group": "C2/m", "property": "effective masses", "method": {"name": "r²SCAN without spin–orbit coupling or phonons, as the bare bands' conductivity masses, averaged over each edge's carriers at 300 K", "program": "The DFT code and BoltzTraP2 26.3.1"}, "notes": ["A carrier's mass is the harmonic mean over directions.", "The distance to the next band is the least at one k-point, among the states within 0.1 eV of the edge.", "A density-of-states mass is that of one band with both spins which would hold as many carriers.", "Spin–orbit coupling on its heavy atoms can change the masses markedly.", "The moments are held in their order, which a real crystal may have lost at 300 K. Another order, even of nearly the same energy, can halve or double a heavy mass.", "Coordinates of k are in the reciprocal axes of the conventional cell.", "The remaining notes are on the crystal's structure and ground state.", "Where the moments lie on non-metals, the gap in r²SCAN can be far narrower than a hybrid functional's.", "r²SCAN can choose the wrong magnetic order, or give one to a crystal that really has none."], "caution": "Some of these results are doubtful; see the notes after them.", "values": {"electron_mass_mₑ": 5.8, "electron_masses_by_direction_mₑ": {"at 6° from a": 3.5, "along b": 5.4, "at 6° from the normal to the ab plane": 21}, "electron_density_of_states_mass_mₑ": 4.2, "effective_density_of_conduction_states_at_300_K_per_cm3": 2.2e+20, "conduction_bottom_at": "zone-boundary point k = (1, 0, 0)", "distance_to_the_next_conduction_band_of_its_spin_eV": 3.2, "distance_to_the_conduction_bottom_of_the_other_spin_eV": 2.37, "hole_mass_mₑ": 2.3, "hole_masses_by_direction_mₑ": {"along b": 1.0, "at 7° from a": 3.9, "at 7° from the normal to the ab plane": 20}, "hole_density_of_states_mass_mₑ": 5.8, "effective_density_of_valence_states_at_300_K_per_cm3": 3.5e+20, "valence_top_at": "near k = (0.33, 0, −0.33)", "distance_to_the_next_valence_band_of_its_spin_eV": 0.0, "distance_to_the_valence_top_of_the_other_spin_eV": 0.02}, "structure": {"cell": {"a": 10.165, "b": 5.835, "c": 7.467, "beta": 93.72}, "sites": [["Ba", "2a", 0, 0, 0], ["Ba", "4i", 0.3334, 0, 0.3398], ["In", "2c", 0, 0, 0.5], ["Ga", "4i", 0.3388, 0, 0.7707], ["O", "4i", 0.1597, 0, 0.7173], ["O", "4i", 0.3868, 0, 0.0111], ["O", "8j", 0.0951, 0.2473, 0.3404]], "relaxed_in": "r²SCAN", "starting_structure": "a calculated one from the Alexandria database"}, "ground_state": {"method": "r²SCAN", "program": "dft", "energy_above_hull_meV_per_atom": 73, "magnetic_order": "ferromagnetic", "kind_of_order_is_decided_in_this_method": false}, "notes_on_the_results": {"notes": ["The gap of these bands, 1.23 eV, is well under HSE06's, 2.48, so their edges may be other states than the real ones, or have other shapes.", "The remaining notes are on the crystal's structure and ground state.", "The crystal's relaxation began in space group P-3m1 with 14 atoms in the primitive cell, and didn't keep that symmetry.", "The magnetic order is undecided, since the lowest states are too close to rank with confidence.", "The gap depends on the order: in r²SCAN and on the same k-points, another state, with opposed spins and no net moment, has a gap that is 0.09 eV wider."], "on_the_method": {"known_error": "We have no test on magnets or on bands as narrow as its electrons', whose masses depend strongly on the functional, and whose real carriers often hop as small polarons."}}, "run_times": {"this_property": ["r²SCAN single point with band energies, 6 runs (14 atoms, 180 k-points, spin-polarised): from 15 s (bands at 2 k-points) to 44 s (bands at 320 k-points) on 16 vCPUs (AMD EPYC), summing to 2.8 min.", "BoltzTraP2, band interpolation and Boltzmann transport (14 atoms, 16 bands, 567 irreducible k-points): 14 s on 4 vCPUs (AMD EPYC).", "Together these used 45 vCPU-minutes."]}}